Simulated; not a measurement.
{"property": "hyperfine couplings of a paramagnetic defect, as ESR and ENDOR would see them", "host": "zinc-blende InP", "formula": "InP", "defect": "Ge on a site of P", "symbol": "Ge_P", "charge": 0, "spin_S": "1/2", "method": "Every coupling is calculated by DFT, and not measured, in the plane-wave PAW program VASP 6.6.1 (a patched build), with the tensors as in Szász, Hornos, Marsman and Gali (Phys. Rev. B 88, 075202). Each is under its method's name: the screened hybrid HSE06; DD-PBE0, an unscreened hybrid with a share of 1/ε∞ = 0.103 of exact exchange (with ε∞ from r²SCAN in our DFT code); the meta-GGA r²SCAN; or the GGA PBEsol. With less exact exchange a trapped carrier tends to spread further. The cell has 216 sites, on r²SCAN's lattice from our DFT code, with one mean-value k-point, a cutoff of 280 eV and the PAW files Ge_GW, In and P_GW. The starting structure and the spin came from an earlier search over sites, shapes and spins, in r²SCAN and HSE06 in our DFT code. HSE06 relaxed it at that spin, aiming at forces under 0.05 eV/Å. Each method was then made self-consistent at that one structure and spin, from HSE06's orbitals. To show the one k-point's error, which is probably smaller in the hybrids, PBEsol was also run on a 2×2×2 Monkhorst–Pack mesh. It leaves out the frozen core's polarisation at Ge, In and P. No quadrupole coupling is given for Ge and In, as the field gradient there depends too much on the PAW file or on spin–orbit coupling. The calculation is scalar-relativistic, with no spin–orbit coupling, and so has no g shift and no orbital term. It has no vibrations either. Nuclear spins, moments and abundances are from EasySpin's table, after Stone (IAEA INDC(NDS)-0658 and 0650).", "lab_check": "For nuclei other than transition-metal guests' own, the method passed its check against 73 measured couplings of 45 centres: HSE06's median error in a coupling's size was 7%, with 65 within 30%. DD-PBE0's was 7%, r²SCAN's 10% and PBEsol's 19%. HSE06's median error in 16 measured quadrupole couplings' sizes was 8%, and 58 of 71 centres had the point group of their source's model. Signs weren't checked, and many of the measured values were read from abstracts or from others' tables. Another 8 measured centres have no finished calculation.", "known_error": "In tests in HSE06 on a few centres, the largest coupling of the atom with the most spin changed by up to 7% in a cell twice as large (5 centres, in SiC, AlN, Si₃N₄ and HfO₂), by up to 3% with a higher cutoff and finer grids (9 centres), and by under 1% when relaxed further (10). In the first two of those tests, weaker couplings changed by up to 11% and 6%. All of those were at the Γ point. For five more centres in smaller cells of InGaZnO₄, In₂O₃ and ZnO, three of them at a mean-value point, the higher cutoff and finer grids changed none by over 4%. In narrower gaps the spin reaches further, and the errors are larger: for Se⁺ in Si, in PBEsol, 512 sites on a mesh changed the nearest Si's coupling by about 20%, and a weaker one by over a factor of two. Each PAW file was tested on a few small radicals or free ions, against all-electron X2C in PySCF in the same functional, with the coupling's operator by our own code. Each isotope below has VASP's error in a for the worst test with s-like spin, and for the worst with pure p or d spin, whose a comes from polarisation alone, where there was such a test. Those errors are percentages of the all-electron HSE06 value, and a positive one lies on the side away from zero. With p or d spin, much of r²SCAN's and PBEsol's difference from HSE06 in a is this error in the core's treatment, so b and the atoms' spins compare the functionals more fairly. The field gradients weren't tested in that way. Quadrupole couplings of B, Zn, Ga, Ge and In may be somewhat off. Searching 47 defects again, with three times the random moves, found a state that was over 0.1 eV lower at 5 of their 154 stable charges (3%), all in oxides.", "definitions": "Couplings are for H = S·A·I, with the state's whole spin S, and include the sign of the isotope's magnetic moment. The isotropic part a is the contact term. The axial part b is half of the dipolar principal value of largest size, so an axial tensor has a + 2b along its axis and a − b across it. At g = 2, 28.0 MHz splits a line by 1 mT. Vzz is the electric field gradient's principal value of largest size, and η is |Vxx − Vyy|/|Vzz|. In the methods other than HSE06, b and Vzz are from the principal values whose axes lie nearest to HSE06's. An atom's spin is the net spin, in electrons, of all the space that is nearer to it than to any other atom, so a vacancy's is shared among its neighbours. The parts by angular momentum are those within its PAW sphere, which misses much of a diffuse orbital and can take in some of a neighbour's. Places are in Å from the defect's middle. They and the axes are in the Cartesian frame of the primitive cell below. A small v is a vacancy.", "notes": ["In PBEsol on the mesh a level is partly filled, or a filled one lies above an empty one, so there the state isn't a gapped ground state at this spin.", "In PBEsol the largest coupling of the atom with the most spin differs between the one k-point and the mesh by 25% of the larger, so the other methods' values may be rough too."], "structure_in_HSE06": {"in_words": "One Ge lies on a 4-fold site of P, with 4 In at 2.57 to 2.70 Å.", "atoms_as_element_x_y_z_spin": ["Ge 0.00 0.00 0.00 0.32", "In 1.54 -1.47 1.45 0.00", "In -1.45 1.57 1.44 0.00", "In -1.43 -1.44 -1.63 0.03", "In 1.51 1.54 -1.62 0.11"]}, "spin_on_all_atoms_by_element": {"HSE06": {"Ge": 0.32, "In": 0.18, "P": 0.5}, "DD-PBE0": {"Ge": 0.27, "In": 0.17, "P": 0.56}, "r²SCAN": {"Ge": 0.27, "In": 0.15, "P": 0.58}, "PBEsol": {"Ge": 0.2, "In": 0.16, "P": 0.65}, "PBEsol on the mesh": {"Ge": 0.19, "In": 0.16, "P": 0.65}}, "isotopes": {"⁷³Ge": {"I": "9/2", "γ/2π_MHz/T": -1.49, "Q_barn": -0.19, "natural_abundance_percent": 7.73, "tests_on_radicals": {"with s-like spin": {"all_electron_a_in_HSE06_MHz": -209, "VASP's_error_percent": {"HSE06": 1, "r²SCAN": -2, "PBEsol": 1}}, "with pure p spin": {"all_electron_a_in_HSE06_MHz": -60.2, "VASP's_error_percent": {"HSE06": -3, "r²SCAN": -14, "PBEsol": 0}}, "VASP's_error_in_b_in_HSE06_percent": 1}}, "¹¹⁵In": {"I": "9/2", "γ/2π_MHz/T": 9.386, "Q_barn": 0.77, "natural_abundance_percent": 95.71, "tests_on_radicals": {"with s-like spin": {"all_electron_a_in_HSE06_MHz": 3007, "VASP's_error_percent": {"HSE06": -1, "r²SCAN": 1, "PBEsol": 4}}, "with pure p spin": {"all_electron_a_in_HSE06_MHz": -489, "VASP's_error_percent": {"HSE06": 8, "r²SCAN": 53, "PBEsol": 2}}, "VASP's_error_in_b_in_HSE06_percent": 2}}, "³¹P": {"I": "1/2", "γ/2π_MHz/T": 17.251, "natural_abundance_percent": 100.0, "tests_on_radicals": {"with s-like spin": {"all_electron_a_in_HSE06_MHz": 1159, "VASP's_error_percent": {"HSE06": 2, "r²SCAN": -4, "PBEsol": 3}}, "with pure p spin": {"all_electron_a_in_HSE06_MHz": 131, "VASP's_error_percent": {"HSE06": 14, "r²SCAN": -21, "PBEsol": 31}}, "VASP's_error_in_b_in_HSE06_percent": -1}}}, "about_the_shells": "No symmetry was imposed on the runs. The approximate point group has those of the crystal's operations that keep the nearby atoms within 0.07 Å (0.2 Å in a flexible network, if its bonds match), and the main spins and their couplings within 15%, in HSE06 or on a mesh if one was run. Spins and tensors are averaged over it, since the supercell and its k-point often have less symmetry than the defect. Where they split like nuclei by more than that, the group found is too low. A shell is the nuclei of one element that lie about as far from the defect's middle and whose principal values match within about 5% of the largest, by symmetry or by chance. Its values are their mean, and its place, neighbours and axis are those of one of them. Only the defect's own atoms, those with the most spin and the most strongly coupled are given, and none that lies nearly as close to the defect's image in the next cell. The values are for one frozen structure, whose spin can be gathered on fewer atoms than ESR finds. A real centre that hops or tunnels between like distortions shows their average, and one on another of the host's sites may differ.", "shells": [{"nucleus": "⁷³Ge", "count": 1, "role": "the defect's own and the one with the most spin in HSE06", "place_Å": "0.00 0.00 0.00", "neighbours": "4 In at 2.57 to 2.70 Å", "spin_on_each_atom": {"HSE06": 0.323, "DD-PBE0": 0.267, "r²SCAN": 0.27, "PBEsol": 0.196, "PBEsol on the mesh": 0.188}, "spin_in_its_sphere_in_HSE06": {"s": 0.002, "p": 0.166, "d": 0.002}, "isotropic_a_MHz": {"HSE06": 8.19, "DD-PBE0": 6.71, "PBEsol": 0.97, "PBEsol on the mesh": 0.94}, "axial_b_MHz": {"HSE06": -16.8, "DD-PBE0": -14.0, "r²SCAN": -14.6, "PBEsol": -10.2}, "principal_values_in_HSE06_MHz": [-25.4, 25.2, 24.8], "axis_of_b_in_HSE06": "0.75 0.58 -0.32"}, {"nucleus": "¹¹⁵In", "count": 1, "place_Å": "1.51 1.54 -1.62", "from_the_nearest_atom_with_the_most_spin_Å": 2.7, "neighbours": "3 P at 2.54 to 2.57 Å and 1 Ge at 2.70 Å", "spin_on_each_atom": {"HSE06": 0.113, "DD-PBE0": 0.092, "r²SCAN": 0.087, "PBEsol": 0.069, "PBEsol on the mesh": 0.059}, "spin_in_its_sphere_in_HSE06": {"s": 0.007, "p": 0.115, "d": 0.019}, "isotropic_a_MHz": {"DD-PBE0": 53.6, "r²SCAN": 2.64, "PBEsol": 91.1, "PBEsol on the mesh": 66.7}, "axial_b_MHz": {"HSE06": 68.5, "DD-PBE0": 55.4, "r²SCAN": 55.4, "PBEsol": 39.9, "PBEsol on the mesh": 33.5}, "principal_values_in_HSE06_MHz": [179, -28.3, -25.2], "axis_of_b_in_HSE06": "0.59 0.57 -0.57"}, {"nucleus": "¹¹⁵In", "count": 1, "place_Å": "1.54 -1.47 1.45", "from_the_nearest_atom_with_the_most_spin_Å": 2.57, "neighbours": "3 P at 2.56 to 2.57 Å and 1 Ge at 2.57 Å", "spin_on_each_atom": {"HSE06": -0.002, "DD-PBE0": 0.0, "r²SCAN": -0.002, "PBEsol": 0.002, "PBEsol on the mesh": 0.006}, "spin_in_its_sphere_in_HSE06": {"s": -0.004, "p": -0.007, "d": 0.007}, "isotropic_a_MHz": {"HSE06": -99.7, "DD-PBE0": -80.5, "r²SCAN": -67.4, "PBEsol": -55.6, "PBEsol on the mesh": -45.0}, "axial_b_MHz": {"HSE06": -1.4, "DD-PBE0": -1.23, "r²SCAN": -1.73, "PBEsol": -1.03, "PBEsol on the mesh": 2.36}, "principal_values_in_HSE06_MHz": [-103, -98.9, -97.7], "axis_of_b_in_HSE06": "0.69 -0.56 0.46"}, {"nucleus": "³¹P", "count": 1, "place_Å": "-2.90 -2.90 -0.07", "from_the_nearest_atom_with_the_most_spin_Å": 4.11, "neighbours": "4 In at 2.56 to 2.59 Å", "spin_on_each_atom": {"HSE06": 0.071, "DD-PBE0": 0.068, "r²SCAN": 0.069, "PBEsol": 0.059, "PBEsol on the mesh": 0.05}, "spin_in_its_sphere_in_HSE06": {"s": 0.003, "p": 0.041}, "isotropic_a_MHz": {"HSE06": 41.9, "DD-PBE0": 32.7, "r²SCAN": 49.2, "PBEsol": 30.8, "PBEsol on the mesh": 26.4}, "axial_b_MHz": {"HSE06": 26.5, "DD-PBE0": 25.3, "r²SCAN": 25.0, "PBEsol": 21.6, "PBEsol on the mesh": 16.6}, "principal_values_in_HSE06_MHz": [95.0, 15.9, 14.8], "axis_of_b_in_HSE06": "0.70 0.66 -0.28"}, {"nucleus": "³¹P", "count": 1, "place_Å": "2.96 2.97 -0.05", "from_the_nearest_atom_with_the_most_spin_Å": 4.19, "neighbours": "4 In at 2.56 to 2.58 Å", "spin_on_each_atom": {"HSE06": 0.073, "DD-PBE0": 0.068, "r²SCAN": 0.068, "PBEsol": 0.058, "PBEsol on the mesh": 0.048}, "spin_in_its_sphere_in_HSE06": {"s": 0.002, "p": 0.042, "d": 0.001}, "isotropic_a_MHz": {"HSE06": 35.0, "DD-PBE0": 27.7, "r²SCAN": 43.7, "PBEsol": 27.5, "PBEsol on the mesh": 22.7}, "axial_b_MHz": {"HSE06": 27.5, "DD-PBE0": 25.6, "r²SCAN": 25.0, "PBEsol": 21.3, "PBEsol on the mesh": 16.4}, "principal_values_in_HSE06_MHz": [90.0, 8.5, 6.5], "axis_of_b_in_HSE06": "0.72 0.68 0.08"}, {"nucleus": "¹¹⁵In", "count": 1, "place_Å": "-1.45 1.57 1.44", "from_the_nearest_atom_with_the_most_spin_Å": 2.58, "neighbours": "3 P at 2.56 to 2.58 Å and 1 Ge at 2.58 Å", "spin_on_each_atom": {"HSE06": 0.004, "DD-PBE0": 0.005, "r²SCAN": 0.004, "PBEsol": 0.006, "PBEsol on the mesh": 0.007}, "spin_in_its_sphere_in_HSE06": {"s": -0.003, "p": 0.001, "d": 0.008}, "isotropic_a_MHz": {"HSE06": -84.3, "DD-PBE0": -66.9, "r²SCAN": -56.9, "PBEsol": -42.0, "PBEsol on the mesh": -40.7}, "axial_b_MHz": {"HSE06": 3.21, "DD-PBE0": 3.01, "r²SCAN": 2.51, "PBEsol": 2.68, "PBEsol on the mesh": 2.75}, "principal_values_in_HSE06_MHz": [-88.8, -86.3, -77.9], "axis_of_b_in_HSE06": "-0.56 0.54 0.63"}, {"nucleus": "³¹P", "count": 1, "place_Å": "-2.93 0.05 2.91", "from_the_nearest_atom_with_the_most_spin_Å": 4.13, "neighbours": "4 In at 2.55 to 2.58 Å", "spin_on_each_atom": {"HSE06": 0.041, "DD-PBE0": 0.041, "r²SCAN": 0.042, "PBEsol": 0.038, "PBEsol on the mesh": 0.032}, "spin_in_its_sphere_in_HSE06": {"s": 0.001, "p": 0.024}, "isotropic_a_MHz": {"HSE06": 19.8, "DD-PBE0": 15.6, "r²SCAN": 26.1, "PBEsol": 15.8, "PBEsol on the mesh": 12.8}, "axial_b_MHz": {"HSE06": 15.7, "DD-PBE0": 15.8, "r²SCAN": 15.7, "PBEsol": 14.3, "PBEsol on the mesh": 10.6}, "principal_values_in_HSE06_MHz": [51.1, 4.31, 3.89], "axis_of_b_in_HSE06": "0.71 0.38 -0.59"}, {"nucleus": "³¹P", "count": 1, "place_Å": "2.99 0.01 -3.03", "from_the_nearest_atom_with_the_most_spin_Å": 4.25, "neighbours": "4 In at 2.55 to 2.57 Å", "spin_on_each_atom": {"HSE06": 0.045, "DD-PBE0": 0.043, "r²SCAN": 0.043, "PBEsol": 0.038, "PBEsol on the mesh": 0.032}, "spin_in_its_sphere_in_HSE06": {"s": 0.001, "p": 0.026, "d": 0.001}, "isotropic_a_MHz": {"HSE06": 14.5, "DD-PBE0": 12.1, "r²SCAN": 22.6, "PBEsol": 14.1, "PBEsol on the mesh": 11.1}, "axial_b_MHz": {"HSE06": 17.8, "DD-PBE0": 17.0, "r²SCAN": 16.7, "PBEsol": 14.7, "PBEsol on the mesh": 11.1}, "principal_values_in_HSE06_MHz": [50.0, -4.43, -2.1], "axis_of_b_in_HSE06": "0.76 0.06 -0.64"}], "agreement_between_methods": {"about": "Each is against HSE06. The overlap is 1 − Σ|s − s′|/Σ(|s| + |s′|) over all atoms, and is 1 where their spins are the same. The counts and the mean are over the shells above that have a principal value of 5 MHz or more in HSE06, and the mean is of the changes' sizes, in the principal value whose axis lies nearest to that of HSE06's largest.", "DD-PBE0": {"overlap_of_the_atoms'_spins": 0.91, "shells_with_the_same_sign_of_a": "8 of 8", "same_strongest_shell": true, "mean_change_in_the_largest_principal_value_percent": 13}, "r²SCAN": {"overlap_of_the_atoms'_spins": 0.9, "shells_with_the_same_sign_of_a": "8 of 8", "same_strongest_shell": true, "mean_change_in_the_largest_principal_value_percent": 18}, "PBEsol": {"overlap_of_the_atoms'_spins": 0.78, "shells_with_the_same_sign_of_a": "8 of 8", "same_strongest_shell": true, "mean_change_in_the_largest_principal_value_percent": 24}}, "host_crystal": {"space_group": "F-43m", "primitive_cell_Å": ["2.9534 -2.9534 0.0000", "-2.9534 0.0000 -2.9533", "2.9534 2.9534 0.0000"], "supercell_matrix": [[-3, -6, -3], [-3, 0, 3], [-3, 0, -3]], "nearest_image_Å": 17.7}, "run_times": ["a rough start in PBEsol or PBEsol+U, an HSE06 relaxation, and the couplings in HSE06 and then in the three other methods, and in PBEsol on a mesh, in VASP (216 atoms): 8,737 s on 32 vCPUs (AMD EPYC)."]}